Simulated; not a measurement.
{"formula": "Pb2SeI2", "space_group": "R-3m", "property": "orbital make-up of the electronic states", "method": {"name": "r²SCAN+rVV10, with Löwdin's projections of the states", "program": "our DFT code", "known_error": "In our tests on 61 crystals, our DFT code and VASP agreed within 0.05 eV on a centre and 1 point on a share nine times in ten, but another choice of orbitals often changes a share by 10 to 60% of itself, and typically moves a centre by 0.1 eV, or by 0.3 for an early metal's d and 0.7 for a metal's p."}, "notes": ["Our DFT code projects the states on free atoms' orbitals, made orthogonal by Löwdin's method, and our own script averages over energy, so counts and shares are approximate.", "A shell's centre is the mean energy of the middle 80% of its filled states, over all its element's atoms, and its marks are the means around their 10% and 90% points. Its count includes its share of the bonds, so a formally empty shell has one too.", "Energies are from the valence-band top, and states are counted down to −17 eV. A shell may have gaps between its marks, so its centre is a mean and needn't be a level. Weight in a distant band can pull a mark far out, and the centre too.", "The shares of the highest filled and the lowest empty state are means over any states that are degenerate with them. Those within 0.3 eV can differ, since a flatter band nearby can outweigh that state.", "The rest of the states lies in shells that aren't named, such as most elements' outer s, or in no orbital, as between the atoms.", "These states are calculated without spin–orbit coupling, which would split I 5p, Pb 6p and Se 4p.", "The remaining notes are on the crystal's structure and ground state.", "Without spin–orbit coupling, the gap in r²SCAN+rVV10 of a compound of Pb, Bi or Po can be far wider than the real one, as it is in PbTe and Bi₂Te₃.", "With spin–orbit coupling a gap in r²SCAN+rVV10 is usually too narrow, so it needn't be nearer the real one than the gap without."], "values": {"filled_shells": {"Pb 6s": {"electrons_per_atom": 2.0, "centre_eV": -7.22, "lower_mark_eV": -9.0, "upper_mark_eV": -1.5}, "Pb 6p": {"electrons_per_atom": 1.6, "centre_eV": null, "lower_mark_eV": null, "upper_mark_eV": -1.6}, "Se 4p": {"electrons_per_atom": 4.6, "centre_eV": -1.96, "lower_mark_eV": -5.0, "upper_mark_eV": -0.6}, "I 5p": {"electrons_per_atom": 5.2, "centre_eV": -1.97, "lower_mark_eV": -3.5, "upper_mark_eV": -0.8}}, "shares_within_0.3_eV_of_the_valence_band_top_percent": {"Se 4p": 41, "I 5p": 35, "Pb 6s": 19, "Pb 6p": 3, "the rest": 2}, "shares_within_0.3_eV_of_the_conduction_band_bottom_percent": {"Pb 6p": 71, "I 5p": 8, "Pb 6s": 2, "Se 4p": 1, "the rest": 17}, "shares_of_the_highest_filled_state_percent": {"Se 4p": 43, "I 5p": 33, "Pb 6s": 21, "Pb 6p": 1, "the rest": 2}, "shares_of_the_lowest_empty_state_percent": {"Pb 6p": 76, "I 5p": 3, "Pb 6s": 2, "the rest": 19}}, "structure": {"cell": {"a": 4.444, "c": 31.991}, "sites": [["Pb", "6c", 0, 0, 0.3872], ["Se", "3a", 0, 0, 0], ["I", "6c", 0, 0, 0.2185]], "relaxed_in": "r²SCAN+rVV10", "starting_structure": "a calculated one, made by putting other elements into a structure from the Materials Project or the Crystallography Open Database and relaxing it with the learned potential PET-OMat"}, "ground_state": {"method": "r²SCAN+rVV10", "program": "our DFT code", "energy_above_hull_meV_per_atom": 8, "magnetic_order": "none"}, "notes_on_the_results": {"notes": ["Part of Pb 6p lies far down, among the s bands, which pull its lower mark down to −11.8 eV, and can pull its centre too, which comes out at −3.58 eV, so neither is given as a value."]}, "run_times": {"this_property": ["Our DFT code, r²SCAN+rVV10 single point with density of states (5 atoms, 7×7×7 k-mesh, 15×15×15 k-mesh for the density of states): 15 s on 16 vCPUs (AMD EPYC)."]}}